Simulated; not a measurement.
{"formula": "RbHSO4", "space_group": "P2_1/c", "property": "effective masses", "method": {"name": "r²SCAN without spin–orbit coupling or phonons, as the bare bands' conductivity masses, averaged over each edge's carriers at 300 K", "program": "The DFT code and BoltzTraP2 26.3.1", "known_error": "We have no test on bands as narrow as its holes', whose masses depend strongly on the functional, and whose real carriers often hop as small polarons, while in our tests the electrons' masses of 12 semiconductors were 8% off HSE06's."}, "notes": ["A carrier's mass is the harmonic mean over directions.", "The distance to the next band is the least at one k-point, among the states within 0.1 eV of the edge.", "A density-of-states mass gives the effective density of states at 300 K, and can lie under the conductivity mass where a band isn't parabolic.", "Values are capped at 50 mₑ. A heavier mass is only rough, and the interpolation's noise can make it far too light.", "Coordinates of k are in the reciprocal axes of the conventional cell.", "The remaining notes are on the crystal's structure and ground state.", "The gap in r²SCAN is typically 20 to 30% too narrow, by our tests."], "structure": {"cell": {"a": 7.435, "b": 7.801, "c": 7.492, "beta": 108.77}, "sites": [["Rb", "4e", 0.201, 0.1256, 0.1968], ["H", "4e", 0.3836, 0.6971, 0.932], ["S", "4e", 0.2505, 0.6242, 0.2077], ["O", "4e", 0.097, 0.7532, 0.6334], ["O", "4e", 0.2028, 0.0126, 0.816], ["O", "4e", 0.3302, 0.559, 0.0649], ["O", "4e", 0.4245, 0.7278, 0.3428]], "relaxed_in": "r²SCAN", "starting_structure": "a calculated one from the Materials Cloud three-dimensional crystals database, as copied in the data set Massive Atomic Diversity"}, "values": {"electron_mass_mₑ": 0.52, "electron_masses_by_direction_mₑ": {"at 4° from the normal to the ab plane": 0.51, "across that direction": 0.53}, "electron_density_of_states_mass_mₑ": 0.52, "effective_density_of_conduction_states_at_300_K_per_cm3": 9.4e+18, "conduction_bottom_at": "Γ", "distance_to_the_next_conduction_band_eV": 1.96, "hole_mass_mₑ": 32, "hole_masses_by_direction_mₑ": {"at 9° from c": 17, "along b": 42, "at 9° from the normal to the bc plane": "over 50"}, "hole_density_of_states_mass_mₑ": 26, "effective_density_of_valence_states_at_300_K_per_cm3": 3.3e+21, "valence_top_at": "near k = (0.1, 0, −0.18)", "distance_to_the_next_valence_band_eV": 0.0}, "ground_state": {"method": "r²SCAN", "program": "dft", "energy_above_hull_meV_per_atom": 0, "magnetic_order": "none"}, "notes_on_the_results": {"notes": ["The valence band comes within 0.02 eV of its top at Γ too.", "Holes, whose edge lies at a point near k = (0.1, 0, −0.18): 16.8 mₑ at 9° from c, 42.5 along b and 83 at 9° from the normal to the bc plane, with a harmonic mean of 31.5. Their band comes within 0.02 eV of that edge at Γ, where the gap counts as direct. Their density-of-states mass, with all bands and valleys, is 25.9 mₑ. At the edge's own wavevector, the next band lies 0.04 eV lower. Among the states within 0.1 eV of the edge, that vertical distance falls to zero.", "The interpolation failed our checks on a uniform k-mesh of 150 points, so these masses are from one of 352, with any finer points near the band edges."]}, "run_times": {"this_property": ["r²SCAN single point with band energies, 10 runs (28 atoms, 3×3×3 k-mesh): from 10 s (bands at 48 k-points) to 49 s (bands at 759 k-points) on 16 vCPUs (AMD EPYC), summing to 4.2 min.", "r²SCAN single point with band energies, 2 runs (28 atoms, 3×3×3 k-mesh, bands at 1 k-point): 12 s each on 4 vCPUs (AMD EPYC).", "BoltzTraP2, band interpolation and Boltzmann transport, 2 runs (28 atoms, 9 bands): 6 s (286 irreducible k-points) and 20 s (1,349 irreducible k-points) on 4 vCPUs (AMD EPYC).", "Together these used 71 vCPU-minutes."]}}